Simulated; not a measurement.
{"formula": "CuCdGaS3", "space_group": "Cm", "property": "band gap", "method": {"name": "HSE06, without phonons or spin–orbit coupling, but for the values that name the coupling", "program": "dft", "known_error": "In our tests on 80 compounds of Cu or Ag, HSE06 missed the measured gap by 0.35 eV on average, and was usually too narrow."}, "values": {"band_gap_eV": 1.42, "gap_type": "direct", "valence_top_at": "Γ", "conduction_bottom_at": "Γ", "least_direct_gap_eV": 1.42, "band_gap_with_spin_orbit_eV": 1.41}, "structure": {"cell": {"a": 12.858, "b": 3.847, "c": 5.548, "beta": 115.39}, "sites": [["Cu", "2a", 0, 0, 0], ["Cd", "2a", 0.3311, 0, 0.3161], ["Ga", "2a", 0.6576, 0, 0.6316], ["S", "2a", 0.1493, 0, 0.8694], ["S", "2a", 0.5071, 0, 0.2275], ["S", "2a", 0.8304, 0, 0.6117]], "relaxed_in": "r²SCAN", "starting_structure": "a calculated one, made by putting other elements into a structure from the Materials Project or the Crystallography Open Database and relaxing it with the learned potential PET-OMat"}, "ground_state": {"method": "r²SCAN", "program": "dft", "energy_above_hull_meV_per_atom": 28, "band_gap_eV": 0.57, "magnetic_order": "none"}, "notes_on_the_results": {"notes": ["The gap with spin–orbit coupling is HSE06's, less the 0.01 eV that the coupling takes from the gap in r²SCAN on this structure."]}, "run_times": {"this_property": ["HSE06 single point with band energies (6 atoms, 135 k-points, bands at 1 k-point): 80 s on 16 vCPUs (Intel Xeon).", "r²SCAN+SOC single point with band energies (6 atoms, 135 k-points, with a search for the band edges): 67 s on 16 vCPUs (AMD EPYC).", "Together these used 39 vCPU-minutes.", "Of these, the runs added for a study of the band edges with spin–orbit coupling used 18 vCPU-minutes."]}}